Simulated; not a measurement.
{"formula": "RbTlHg2F8", "space_group": "P2/m", "property": "orbital make-up of the electronic states", "method": {"name": "r²SCAN, with Löwdin's projections of the states", "program": "our DFT code", "known_error": "In our tests on 61 crystals, our DFT code and VASP agreed within 0.05 eV on a centre and 1 point on a share nine times in ten, but another choice of orbitals often changes a share by 10 to 60% of itself, and typically moves a centre by 0.1 eV, or by 0.3 for an early metal's d and 0.7 for a metal's p."}, "notes": ["Our DFT code projects the states on free atoms' orbitals, made orthogonal by Löwdin's method, and our own script averages over energy, so counts and shares are approximate.", "A shell's centre is the mean energy of the middle 80% of its filled states, over all its element's atoms, and its marks are the means around their 10% and 90% points. Its count includes its share of the bonds, so a formally empty shell has one too.", "What a shell has below the lowest energy that is counted, as in the 2s bands of N, O and F, is left out, so its count can be short.", "Energies are from the valence-band top, and states are counted down to −12 eV, or −17 for Rb 4p, Tl 6s and Hg 5d. A shell may have gaps between its marks, so its centre is a mean and needn't be a level. Weight in a distant band can pull a mark far out, and the centre too.", "The shares of the highest filled and the lowest empty state are means over any states that are degenerate with them. Those within 0.3 eV can differ, since a flatter band nearby can outweigh that state.", "These states are calculated without spin–orbit coupling, which would split Hg 5d, Rb 4p and Tl 6p.", "The remaining notes are on the crystal's structure and ground state.", "The gap of a halide in r²SCAN is typically 25 to 35% too narrow, by our tests."], "caution": "Some of these results are doubtful; see the notes after them.", "structure": {"cell": {"a": 5.658, "b": 4.337, "c": 8.119, "beta": 95.36}, "sites": [["Rb", "1a", 0, 0, 0], ["Tl", "1c", 0, 0, 0.5], ["Hg", "2n", 0.4837, 0.5, 0.7353], ["F", "2m", 0.2506, 0, 0.7239], ["F", "2m", 0.2517, 0, 0.3247], ["F", "2n", 0.2314, 0.5, 0.5271], ["F", "2n", 0.2826, 0.5, 0.0591]], "relaxed_in": "r²SCAN", "starting_structure": "a calculated one from the Alexandria database"}, "values": {"filled_shells": {"Rb 4p": {"electrons_per_atom": 6.0, "centre_eV": -6.78, "lower_mark_eV": -6.9, "upper_mark_eV": -5.8}, "Tl 6s": {"electrons_per_atom": 0.7, "centre_eV": -5.03, "lower_mark_eV": -5.6, "upper_mark_eV": -3.4}, "Tl 6p": {"electrons_per_atom": 0.5, "centre_eV": -2.97, "lower_mark_eV": -4.8, "upper_mark_eV": -1.7}, "Hg 5d": {"electrons_per_atom": 9.8, "centre_eV": -3.81, "lower_mark_eV": -5.1, "upper_mark_eV": -1.2}, "F 2p": {"electrons_per_atom": 5.7, "centre_eV": -2.06, "lower_mark_eV": -4.6, "upper_mark_eV": -0.8}}, "shares_within_0.3_eV_of_the_valence_band_top_percent": {"F 2p": 65, "Hg 5d": 28, "the rest": 6}, "shares_within_0.3_eV_of_the_conduction_band_bottom_percent": {"F 2p": 27, "Tl 6s": 26, "Hg 5d": 6, "Tl 6p": 1, "the rest": 41}, "shares_of_the_highest_filled_state_percent": {"F 2p": 66, "Hg 5d": 28, "the rest": 6}, "shares_of_the_lowest_empty_state_percent": {"F 2p": 25, "Tl 6s": 23, "Hg 5d": 7, "the rest": 44}}, "ground_state": {"method": "r²SCAN", "program": "our DFT code", "energy_above_hull_meV_per_atom": 45, "magnetic_order": "none"}, "notes_on_the_results": {"notes": ["The highest energy at which Rb 4p holds most of the states is −6.66 eV, and the next band begins 0.85 eV above that.", "The rest of the states lies in shells that aren't named, such as most elements' outer s, or in no orbital, as between the atoms. At the conduction-band bottom it is so large that the named shells are a poor description. Most metals' empty p shells aren't projected on, so their neighbours' counts and shares take in part of that weight.", "The remaining notes are on the crystal's structure and ground state.", "The crystal's relaxation began in space group P-1 with 12 atoms in the primitive cell, and ended within 0.03 Å of the higher symmetry of space group P2/m."]}, "run_times": {"this_property": ["Our DFT code, r²SCAN single point with density of states (12 atoms, 90 k-points, 910-point k-mesh for the density of states): 17 s on 16 vCPUs (AMD EPYC)."]}}